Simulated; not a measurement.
{"formula": "Ba3InRhO6", "space_group": "R-3c", "property": "spin–orbit splittings at the band edges", "method": {"name": "r²SCAN with spin–orbit coupling", "program": "dft", "known_error": "In our tests on 11 semiconductors with no atom heavier than tellurium, r²SCAN's split-off energies were typically 5% under the measured ones (in Carrier and Wei, arXiv:cond-mat/0403409), while its gaps are usually too narrow, and its spin splittings have had only one test against measurement (Sakano et al., arXiv:1205.3005)."}, "notes": ["The bands, and so the gap, were made self-consistent with spin–orbit coupling, with no atom moved.", "The crystal has an inversion, which with time reversal keeps every level twofold, so no band's spins are split.", "Coordinates of k are in the reciprocal axes of the conventional cell.", "The remaining notes are on the crystal's structure and ground state.", "The gap of an oxide of Zn, Cd, In or tetravalent Sn in r²SCAN is often half the real one."], "structure": {"cell": {"a": 10.16, "c": 11.635}, "sites": [["Ba", "18e", 0.3678, 0, 0.25], ["In", "6a", 0, 0, 0.25], ["Rh", "6b", 0, 0, 0], ["O", "36f", 0.018, 0.1647, 0.3843]], "relaxed_in": "r²SCAN", "starting_structure": "a guess, made by putting other elements into another crystal's structure, and relaxing or resizing it with learned potentials"}, "values": {"r²SCAN_gap_without_the_coupling_eV": 2.3, "r²SCAN_gap_with_the_coupling_eV": 2.26, "valence_top_at": "zone-boundary point k = (0.5, 0.5, 0)", "conduction_bottom_at": "Γ", "valence_spin_splitting_meV": 0, "valence_spin_splitting_coefficient_α_eV_Å": 0, "conduction_spin_splitting_meV": 0, "conduction_spin_splitting_coefficient_α_eV_Å": 0}, "ground_state": {"method": "r²SCAN", "program": "dft", "energy_above_hull_meV_per_atom": 0, "magnetic_order": "none"}, "notes_on_the_results": {"notes": ["Without the coupling, neither edge is a threefold level that lies clear of the other bands, so no split-off energy is given."]}, "run_times": {"this_property": ["r²SCAN+SOC single point with band energies (22 atoms, 32 k-points, with a search for the band edges over many further k-points): 18 s on 16 vCPUs (AMD EPYC)."]}}